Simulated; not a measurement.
{"material": "amorphous SiO₂/largely crystalline HfO₂ with an oxide layer of 75% Ba and 25% Ti", "family": "dipole layers between amorphous silica and largely crystalline hafnia", "design": {"dopant": "Ba", "codopant": "Ti", "share": 25}, "added_cations_1e14_per_cm2": {"Ba": 5.44, "Ti": 1.81}, "method": "Learned potentials made this structure. NEP89 quenched the two films, and PET-MAD relaxed them, and then, with every mass set to 25 u, melted the middle of the stack at 5000 K, held it at 3200 K for 4.5 ps, cooled it to 1400 K in 9 ps and then to 100 K, and relaxed it. r²SCAN at 500 eV (PAW, Γ point, dipole correction) then relaxed it for up to 12 steps, towards 0.12 eV/Å. Atoms tagged 0 stayed where the potentials put them, and those tagged 2 moved as one body. The undoped stacks' and crystalline oxides' values were calculated beforehand in the DFT code, with the same PAW files. A threshold shift is the vacuum step of a blank, which is the same stack with a layer of HfO₂, less this stack's.", "check_against_measurements": "This method missed its check: for six elements, differences between mean shifts were 0.32 V off, where 0.25 was allowed and predicting no change gives 0.44. That supports a large change's direction, and not its size. The other quantities are unchecked. No measured shift was compared for Ba. Measured with Ti alone, in other stacks: about +0.25 V for 1 nm of its oxide (Maeng et al., Applied Physics Letters 96, 082905, 2010).", "limits": "There is no silicon channel, gate metal or fixed charge, and the layer was put at the interface by hand. The potentials have no explicit long-range electrostatics. PET-MAD's energies favour large dipoles more than r²SCAN's do, so it probably exaggerates differences between layers. The slab's free faces can set its gap. The melt's height is fixed by an assumed volume for each oxide, which the added thickness mostly repeats.", "note": "This is one small glass. Its step scatters from glass to glass by 0.6 to 1.2 V, depending on the layer, so only the mean of many is a prediction. A state's shares are as the DFT code divides it among the atoms, and another division would give other shares.", "zero_of_the_shifts": "The blank only adds HfO₂ to HfO₂, which should shift nothing, yet its vacuum step lies 0.26 ± 0.05 V from that of the stack with no layer, for an unknown cause. So the zero of these shifts is unsure by about that much, and those from the blank were mostly more negative than the measured ones.", "threshold_shift_of_all_cells_V": {"mean": -1.033, "standard_error": 0.081, "cells": 127, "mean_from_the_stack_with_no_layer": -0.768}, "r2SCAN": {"vacuum_step_hafnia_less_silica_eV": -1.191, "slab_gap_eV": 3.509, "highest_filled_state_shares": {"O": 0.95, "Si": 0.04, "Hf": 0.0, "Ti": 0.0, "Ba": 0.01}, "lowest_empty_state_shares": {"O": 0.22, "Si": 0.0, "Hf": 0.08, "Ti": 0.69, "Ba": 0.01}, "threshold_shift_V": -0.498, "largest_force_left_eV_per_angstrom": 0.153, "dopants": {"Ba": {"effective_coordination_number": 5.45, "oxygen_bond_angstrom": 2.721, "share_of_its_oxygens_on_Si": 0.42, "share_of_its_oxygens_on_Hf": 0.68}, "Ti": {"effective_coordination_number": 4.34, "oxygen_bond_angstrom": 1.874, "share_of_its_oxygens_on_Si": 0.1, "share_of_its_oxygens_on_Hf": 0.8}}, "Si_O_Si_bridges": 43, "oxygens_on_one_Si": 10, "O_O_bonds": 0}, "structure_from_the_learned_potentials": {"cell_angstrom": [10.5, 10.5, 30.0], "elements": "O O O O O O O O O Si O O Si Si O Si Si Si O O O O O O O Si O O O O O Si O O O O O O O O O O Si Si Si O Si O O O Si O O O Si Si O O Si Si Si O Si O Si Si O O Si O Si Si O Hf O O O O O O O Hf Hf O O O Hf Hf O Hf O O O Hf Hf O Hf O O O Hf O O O O O O Hf O O O O Hf O O Hf O Hf Hf O O O O Hf O Hf O O O O O Hf O Hf Hf O Hf Hf O Hf O Hf O O Ti Ba O Ti Ba Ba O Ba O O Ba O O O Ba O O O", "tags": "100100010010101110101101110110001101111000110010000000101110111110110000222121121221112121122211111112121211212221111122122112111222221221222122111111111111111111", "positions_angstrom": [[2.336, 2.649, 10.565], [7.977, 2.748, 7.107], [0.426, 9.484, 7.69], [2.631, 9.751, 12.413], [2.584, 2.646, 5.98], [4.185, 0.449, 6.441], [9.515, 9.741, 5.503], [1.703, 5.706, 10.148], [2.039, 4.202, 8.006], [7.746, 1.691, 8.303], [0.088, 10.095, 12.591], [6.371, 1.012, 7.846], [2.243, 1.258, 9.735], [0.568, 9.525, 6.063], [5.686, 4.076, 13.851], [5.387, 5.309, 9.947], [1.654, 5.878, 11.745], [9.56, 9.828, 8.477], [6.154, 10.485, 10.58], [1.297, 8.131, 5.566], [8.624, 6.028, 10.418], [3.685, 0.563, 10.001], [8.597, 4.931, 5.866], [8.299, 6.303, 13.011], [7.461, 2.203, 9.793], [2.408, 2.878, 12.174], [0.085, 3.268, 6.478], [9.311, 3.966, 12.174], [5.88, 6.643, 10.605], [8.351, 9.051, 7.722], [9.152, 0.88, 8.307], [5.559, 10.349, 7.099], [3.878, 2.581, 12.782], [0.142, 6.328, 12.012], [2.138, 6.81, 7.742], [0.808, 0.672, 10.305], [9.572, 9.382, 10.053], [6.405, 2.122, 12.205], [1.971, 4.419, 12.464], [9.245, 4.48, 8.45], [2.243, 1.184, 8.132], [7.773, 6.522, 7.817], [9.225, 5.505, 11.886], [3.557, 8.431, 12.095], [9.147, 3.828, 6.941], [1.614, 5.299, 5.683], [5.312, 3.328, 12.479], [8.038, 7.598, 5.48], [1.598, 0.23, 5.73], [6.657, 4.666, 9.077], [1.607, 3.85, 6.488], [4.051, 5.562, 9.0], [10.165, 6.702, 6.846], [6.602, 9.758, 5.959], [7.114, 1.276, 11.052], [1.216, 6.734, 6.406], [1.518, 1.738, 13.0], [8.467, 8.502, 14.837], [4.768, 9.882, 9.827], [2.69, 1.112, 6.563], [0.153, 3.507, 17.937], [4.077, 8.638, 10.561], [10.048, 0.038, 11.138], [4.838, 8.439, 13.021], [1.528, 0.055, 13.281], [8.066, 5.465, 8.997], [5.059, 4.185, 11.133], [8.581, 0.694, 11.534], [8.619, 6.443, 6.444], [5.19, 9.317, 8.331], [2.451, 5.576, 8.754], [8.099, 9.102, 6.11], [5.597, 3.908, 22.702], [4.127, 7.409, 24.09], [2.831, 2.162, 24.465], [4.851, 8.051, 17.371], [5.274, 9.158, 24.515], [7.555, 8.009, 18.203], [9.04, 5.499, 19.531], [8.126, 3.91, 22.512], [9.969, 2.728, 19.224], [6.713, 5.658, 22.993], [1.462, 2.162, 22.99], [1.986, 0.547, 18.559], [9.38, 7.158, 16.741], [7.578, 5.552, 15.613], [1.464, 9.16, 22.988], [2.47, 3.902, 20.26], [0.025, 2.158, 24.516], [8.245, 5.831, 17.691], [8.753, 0.728, 17.178], [2.832, 9.163, 24.462], [2.83, 5.665, 24.464], [4.127, 0.409, 24.092], [8.358, 3.788, 20.301], [6.864, 2.209, 20.944], [5.614, 3.308, 19.277], [1.628, 9.12, 20.849], [4.043, 2.185, 20.038], [6.628, 4.699, 20.408], [4.309, 6.166, 17.927], [2.877, 7.41, 22.505], [9.429, 0.056, 19.897], [5.272, 5.658, 24.515], [4.033, 4.605, 19.229], [8.081, 5.662, 24.469], [0.031, 5.986, 14.708], [8.506, 9.157, 16.749], [0.347, 3.911, 22.703], [9.624, 4.435, 17.122], [0.348, 7.411, 22.702], [0.025, 9.16, 24.515], [9.378, 7.41, 24.095], [1.596, 2.153, 20.905], [6.909, 9.148, 20.828], [5.997, 4.185, 15.841], [6.268, 5.173, 17.791], [10.478, 0.718, 18.327], [4.126, 3.908, 24.093], [8.127, 0.41, 22.511], [4.048, 9.465, 19.985], [8.083, 2.162, 24.47], [8.128, 7.409, 22.511], [7.586, 0.445, 20.342], [1.849, 5.761, 20.882], [6.714, 2.161, 22.995], [1.528, 4.119, 18.505], [5.281, 2.648, 17.211], [4.868, 7.074, 19.824], [2.876, 0.411, 22.506], [5.599, 0.411, 22.703], [9.379, 0.409, 24.094], [0.348, 0.41, 22.699], [1.462, 5.662, 22.989], [2.958, 7.596, 20.349], [5.273, 2.159, 24.52], [6.715, 9.16, 22.992], [2.856, 0.548, 20.344], [5.601, 7.409, 22.702], [9.377, 3.91, 24.097], [8.082, 9.163, 24.468], [5.738, 8.761, 19.034], [2.874, 3.911, 22.509], [0.024, 5.661, 24.518], [6.994, 1.369, 17.001], [1.404, 7.771, 16.174], [2.516, 7.041, 18.477], [8.955, 6.644, 14.77], [7.296, 8.2, 11.561], [2.975, 1.524, 16.37], [4.33, 5.432, 16.061], [5.779, 7.802, 15.06], [7.32, 2.588, 15.676], [2.665, 7.054, 12.245], [9.616, 3.157, 14.503], [0.555, 2.264, 16.927], [6.352, 0.269, 18.775], [7.503, 2.796, 18.664], [9.662, 7.923, 20.27], [10.391, 9.376, 17.529], [1.662, 10.279, 14.839], [6.669, 10.241, 16.235]]}, "structure_after_r2SCAN": {"cell_angstrom": [10.5, 10.5, 30.0], "elements": "O O O O O O O O O Si O O Si Si O Si Si Si O O O O O O O Si O O O O O Si O O O O O O O O O O Si Si Si O Si O O O Si O O O Si Si O O Si Si Si O Si O Si Si O O Si O Si Si O Hf O O O O O O O Hf Hf O O O Hf Hf O Hf O O O Hf Hf O Hf O O O Hf O O O O O O Hf O O O O Hf O O Hf O Hf Hf O O O O Hf O Hf O O O O O Hf O Hf Hf O Hf Hf O Hf O Hf O O Ti Ba O Ti Ba Ba O Ba O O Ba O O O Ba O O O", "tags": "100100010010101110101101110110001101111000110010000000101110111110110000222121121221112121122211111112121211212221111122122112111222221221222122111111111111111111", "positions_angstrom": [[2.325, 2.606, 10.567], [7.977, 2.748, 7.107], [0.426, 9.484, 7.69], [2.608, 9.722, 12.338], [2.584, 2.646, 5.98], [4.185, 0.449, 6.441], [9.515, 9.741, 5.503], [1.714, 5.713, 10.155], [2.039, 4.202, 8.006], [7.746, 1.691, 8.303], [0.071, 10.065, 12.581], [6.371, 1.012, 7.846], [2.264, 1.22, 9.733], [0.568, 9.525, 6.063], [5.656, 4.055, 13.774], [5.379, 5.283, 9.962], [1.664, 5.84, 11.755], [9.56, 9.828, 8.477], [6.193, 10.419, 10.59], [1.297, 8.131, 5.566], [8.656, 6.002, 10.405], [3.71, 0.53, 9.998], [8.597, 4.931, 5.866], [8.212, 5.9, 12.925], [7.443, 2.186, 9.793], [2.406, 2.83, 12.173], [0.085, 3.268, 6.478], [9.484, 3.776, 11.947], [5.864, 6.562, 10.742], [8.351, 9.051, 7.722], [9.152, 0.88, 8.307], [5.559, 10.349, 7.099], [3.883, 2.485, 12.742], [0.136, 6.251, 12.026], [2.138, 6.81, 7.742], [0.827, 0.619, 10.288], [9.561, 9.362, 10.048], [6.432, 2.075, 12.207], [2.049, 4.394, 12.455], [9.245, 4.48, 8.45], [2.243, 1.184, 8.132], [7.773, 6.522, 7.817], [9.276, 5.327, 11.806], [3.571, 8.417, 12.092], [9.147, 3.828, 6.941], [1.614, 5.299, 5.683], [5.294, 3.253, 12.427], [8.038, 7.598, 5.48], [1.598, 0.23, 5.73], [6.657, 4.666, 9.077], [1.607, 3.85, 6.488], [4.051, 5.562, 9.0], [10.165, 6.702, 6.846], [6.602, 9.758, 5.959], [7.126, 1.23, 11.036], [1.216, 6.734, 6.406], [1.518, 1.689, 13.009], [8.142, 7.972, 14.636], [4.794, 9.844, 9.839], [2.69, 1.112, 6.563], [-0.076, 3.002, 17.762], [4.1, 8.59, 10.557], [10.06, 0.015, 11.119], [4.833, 8.45, 13.046], [1.528, -0.0, 13.257], [8.066, 5.465, 8.997], [5.037, 4.088, 11.074], [8.602, 0.688, 11.535], [8.619, 6.443, 6.444], [5.19, 9.317, 8.331], [2.451, 5.576, 8.754], [8.099, 9.102, 6.11], [5.354, 3.245, 22.493], [3.885, 6.746, 23.881], [2.589, 1.499, 24.256], [4.58, 7.347, 17.037], [5.031, 8.495, 24.306], [7.289, 7.478, 18.014], [8.772, 5.033, 19.404], [7.884, 3.247, 22.303], [9.766, 2.269, 19.079], [6.471, 4.995, 22.784], [1.22, 1.498, 22.781], [1.672, 0.041, 18.344], [9.144, 6.712, 16.607], [7.531, 4.905, 15.494], [1.222, 8.497, 22.778], [2.249, 3.238, 20.078], [-0.218, 1.495, 24.307], [8.015, 5.357, 17.556], [8.346, 0.198, 17.052], [2.59, 8.5, 24.253], [2.588, 5.001, 24.255], [3.884, -0.255, 23.883], [8.152, 3.291, 20.125], [6.649, 1.584, 20.714], [5.403, 2.708, 19.229], [1.38, 8.482, 20.638], [3.785, 1.548, 19.886], [6.384, 4.17, 20.354], [4.008, 5.505, 17.724], [2.635, 6.747, 22.296], [9.166, -0.517, 19.64], [5.029, 4.995, 24.306], [3.845, 4.003, 19.133], [7.839, 4.998, 24.26], [-0.056, 5.608, 14.614], [8.186, 8.632, 16.522], [0.104, 3.248, 22.494], [9.518, 4.075, 17.024], [0.106, 6.748, 22.493], [-0.217, 8.497, 24.306], [9.135, 6.747, 23.886], [1.329, 1.511, 20.712], [6.61, 8.51, 20.594], [5.849, 3.606, 15.798], [6.02, 4.766, 17.546], [10.181, 0.215, 18.061], [3.883, 3.244, 23.884], [7.885, -0.253, 22.302], [3.741, 8.851, 19.663], [7.841, 1.499, 24.261], [7.886, 6.746, 22.302], [7.324, -0.212, 20.148], [1.599, 5.092, 20.667], [6.472, 1.497, 22.786], [1.444, 3.37, 18.213], [5.099, 2.072, 17.162], [4.613, 6.498, 19.559], [2.634, -0.253, 22.297], [5.356, -0.253, 22.494], [9.137, -0.254, 23.885], [0.106, -0.253, 22.49], [1.22, 4.998, 22.78], [2.708, 6.962, 20.137], [5.031, 1.496, 24.311], [6.472, 8.496, 22.783], [2.559, -0.084, 20.111], [5.358, 6.746, 22.493], [9.134, 3.246, 23.888], [7.84, 8.499, 24.259], [5.424, 8.17, 18.713], [2.632, 3.247, 22.3], [-0.218, 4.997, 24.308], [6.602, 0.718, 16.78], [1.29, 7.498, 16.014], [2.236, 6.42, 18.277], [8.83, 6.147, 14.714], [7.361, 8.117, 11.76], [2.664, 1.582, 16.298], [3.967, 4.476, 15.99], [5.417, 6.796, 14.62], [6.944, 1.96, 15.407], [2.68, 7.02, 12.288], [9.252, 2.732, 14.257], [0.102, 1.762, 16.687], [6.071, -0.276, 18.594], [7.287, 2.527, 18.475], [9.396, 7.378, 20.13], [10.126, 8.974, 17.12], [1.65, 10.159, 14.792], [6.317, 9.608, 16.056]]}, "run_times": ["melt and quench of 2 cells with the learned potential PET-MAD, 64 runs (162 atoms): 2,388 to 5,431 s each on 4 vCPUs (AMD EPYC, Intel Xeon).", "r²SCAN relaxation, 127 runs (162 atoms): 102 to 823 s each on 16 vCPUs (AMD EPYC, Intel Xeon).", "HSE06 single point, 4 runs (162 atoms): 502 to 1,070 s each on 16 vCPUs (AMD EPYC, Intel Xeon)."]}